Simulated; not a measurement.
{"formula": "MgFe4Al8", "space_group": "I4/mmm", "property": "orbital make-up of the electronic states", "method": {"name": "r²SCAN, with Löwdin's projections of the states", "program": "our DFT code", "known_error": "In our tests on 61 crystals, our DFT code and VASP agreed within 0.05 eV on a centre and 1 point on a share nine times in ten, but another choice of orbitals often changes a share by 10 to 60% of itself, and typically moves a centre by 0.1 eV, or by 0.3 for an early metal's d and 0.7 for a metal's p."}, "notes": ["Our DFT code projects the states on free atoms' orbitals, made orthogonal by Löwdin's method, and our own script averages over energy, so counts and shares are approximate.", "A shell's centre is the mean energy of the middle 80% of its filled states, over all its element's atoms, and its marks are the means around their 10% and 90% points. Its count includes its share of the bonds, so a formally empty shell has one too.", "Energies are from the Fermi level, and states are counted down to −12 eV, or −17 for Al 3p. A shell may have gaps between its marks, so its centre is a mean and needn't be a level. Weight in a distant band can pull a mark far out, and the centre too.", "Densities of states are of both spins, and are converged to about 5%, except beside narrow peaks and in dips. Those at the Fermi level are averaged over about 0.1 eV, so beside a steep edge they take in its tail.", "The rest of the states lies in shells that aren't named, such as most elements' outer s, or in no orbital, as between the atoms. Most metals' empty p shells aren't projected on, so their neighbours' counts and shares take in part of that weight.", "The remaining notes are on the crystal's structure and ground state.", "r²SCAN puts the magnetic metals Cr, Fe and Co too low in energy beside many of their compounds, so one that has been made can seem unstable, most of all where that element is among its competing phases.", "r²SCAN can give a metal moments that are too large, or that the real one lacks, and can choose the wrong order."], "structure": {"cell": {"a": 8.606, "c": 5.028}, "sites": [["Mg", "2a", 0, 0, 0], ["Fe", "8f", 0.25, 0.25, 0.25], ["Al", "8i", 0.3333, 0, 0], ["Al", "8j", 0.2766, 0.5, 0]], "relaxed_in": "r²SCAN", "starting_structure": "a calculated one from the Alexandria database"}, "values": {"filled_shells": {"Fe 3d": {"electrons_per_atom": 7.0, "centre_eV": -2.43, "lower_mark_eV": -4.3, "upper_mark_eV": -0.8}, "Al 3p": {"electrons_per_atom": 2.4, "centre_eV": -3.99, "lower_mark_eV": -8.1, "upper_mark_eV": -1.0}}, "states_at_the_fermi_level_per_eV_per_atom": 0.42, "mean_states_per_eV_per_atom_in_ranges_from_the_fermi_level": {"−1.5 to 0 eV": 0.52, "−0.3 to 0 eV": 0.44, "0 to 0.3 eV": 0.47, "0 to 1.5 eV": 0.49}, "shares_at_the_fermi_level_percent": {"Fe 3d": 57, "Al 3p": 30, "the rest": 13}, "states_at_the_fermi_level_per_eV_per_atom_of_its_element": {"Fe 3d": 0.78, "Al 3p": 0.21}}, "ground_state": {"method": "r²SCAN", "program": "our DFT code", "energy_above_hull_meV_per_atom": 15, "magnetic_order": "ferromagnetic"}, "notes_on_the_results": {"notes": ["Within 1.5 eV of the Fermi level the density of states, per eV and atom and averaged over about 0.1 eV, is highest (0.79) at −1.30 eV. Within 1.5 eV of the Fermi level it is lowest (0.34) at +0.70 eV."]}, "run_times": {"this_property": ["Our DFT code, r²SCAN single point with density of states (13 atoms, 8×8×8 k-mesh, 15×15×15 k-mesh for the density of states, spin-polarised): 48 s on 16 vCPUs (AMD EPYC)."]}}